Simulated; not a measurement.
{"formula": "ScZrCu2Sn2", "space_group": "P3m1", "property": "Mössbauer parameters", "of": {"nucleus": "119Sn"}, "method": {"name": "r²SCAN", "program": "dft", "known_error": "In our tests its isomer shifts missed 27 measured ones by 0.12 mm/s on average, and its splittings were typically a quarter off, and too large for tin(II)."}, "notes": ["The parameters are for atoms at rest. Velocities are for the γ ray of 23.87 keV. The splitting has the sign of eQVzz, for the excited level's tabulated quadrupole moment Q of −132 mb (Stone, IAEA, INDC(NDS)-0833, 2021). A site's number counts its element's sites in the structure's order.", "The isomer shift is against CaSnO₃ or SnO₂, from the density at the nucleus by a straight line that is fitted to the measured shifts of 27 sites. How well it ranks similar crystals hasn't been tested.", "Spin–orbit coupling is left out, which can move the gradients at and beside Sn. In our tests it moved some heavy elements' by next to nothing, and Bi's in Bi₂Se₃ by over half."], "values": {"sites": {"Sn1": {"isomer_shift_mm_per_s": 1.56, "quadrupole_splitting_mm_per_s": -0.3, "Vzz_1e21_V_per_m2": 3.57, "asymmetry": 0, "Vzz_axis": "along c (towards a neighbouring Cu)"}, "Sn2": {"isomer_shift_mm_per_s": 1.57, "quadrupole_splitting_mm_per_s": -0.61, "Vzz_1e21_V_per_m2": 7.34, "asymmetry": 0, "Vzz_axis": "along c (towards a neighbouring Cu)"}}, "mean_isomer_shift_mm_per_s": 1.57}, "structure": {"cell": {"a": 4.418, "c": 6.715}, "sites": [["Sc", "1a", 0, 0, 0], ["Zr", "1a", 0, 0, 0.4991], ["Cu", "1b", "1/3", "2/3", 0.1739], ["Cu", "1c", "2/3", "1/3", 0.6671], ["Sn", "1b", "1/3", "2/3", 0.764], ["Sn", "1c", "2/3", "1/3", 0.2563]], "relaxed_in": "r²SCAN", "starting_structure": "a calculated one from the Open Quantum Materials Database"}, "ground_state": {"method": "r²SCAN", "program": "dft", "energy_above_hull_meV_per_atom": 20, "magnetic_order": "none"}, "notes_on_the_results": {"notes": ["By Löwdin's projections, Sn1's valence shell holds 1.40 s and 3.45 p electrons, of which the p orbital along the axis of Vzz holds 1.12 electrons, and the two across it 1.16 each on average; Sn2's valence shell holds 1.40 s and 3.45 p electrons, of which the p orbital along the axis of Vzz holds 1.10 electrons, and the two across it 1.18 each on average. These counts move charge from anions to cations, so they compare only between sites with like neighbours, and to about 0.03 electron. In our tests an imbalance of under 0.2 electron followed the gradient poorly. In a few test crystals an s electron was worth about +3.6 mm/s of shift, and a p electron −0.4."]}, "run_times": {"this_property": ["r²SCAN single point with electric field gradients (6 atoms, 3,600 k-points): 29 s on 16 vCPUs (AMD EPYC).", "r²SCAN single point with electric field gradients (6 atoms, 2,250 k-points): 55 s on 4 vCPUs (AMD EPYC).", "r²SCAN single point (6 atoms, 972 k-points): 38 s on 4 vCPUs (AMD EPYC).", "Together these used 14 vCPU-minutes."]}}